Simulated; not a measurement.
{"what": "Modifying a surface, as before an etch: added H, on bare cubic TaN(100)", "coverage": "4 H atoms in the cell, which is 5.2 per nm², or 1/2 for each (1×1) cell of the unreconstructed face", "series": "The coverage changes, through 1, 2, 4, 6, 8, 12 and 16 in the cell.", "method": "Plane-wave PAW DFT in our DFT code, with a smooth cutoff centred on 570 eV, a shifted 4×4 mesh, a dipole correction, and Gaussian smearing of 0.2 eV, extrapolated to zero. Slabs and gases were relaxed in r²SCAN+rVV10. RPBE and rev-vdW-DF2 are single points on the r²SCAN+rVV10 structures and lattice, and of those only rev-vdW-DF2 has dispersion. The cell keeps the untreated lattice, so a modified layer can be strained. Energies have no zero-point, thermal or spin–orbit terms, and none is a barrier. Each slab's energy had a search for lower electronic states, spin-polarised ones included. Each gas is the lowest of a few shapes, in each functional's own lowest spin, which needn't be the measured ground state.", "starting_surface": "Ta₃₂N₃₂, over 77.0 Å². The slab was cut from the bulk crystal, with 4 atomic layers. The lowest 2 are held at the bulk's places.", "search": "Basin hopping with short anneals, on the learned potentials PET-MAD-XS and PET-MAD-S (1.6), which have no spin, tried 8,322 structures, with the added atoms on the surface, in its bonds and beneath it. The lowest structures at a neighbouring coverage (after a further search) and with other added elements were also tried here, first on a learned potential. The surface's own atoms could move, but none was added or lost. A structure didn't count if a molecule had come off (but for a hydride that hydrogen bonds hold), if two like added atoms had bonded, if one lay among the held atoms, or if it stood over 6 Å above the starting top. DFT calculated 16 of them and relaxed 4, with PET-MAD-S choosing the optimiser's steps. DFT ranked them without spin, apart from the few that had a search for lower states. The lowest in this cell needn't be the real surface's form, nor one that it can reach.", "known_errors": "This surface's values haven't been checked against measurements. On elemental metals, r²SCAN+rVV10 overbound 14 measured adatoms by a mean 12% of their bonds (0.41 eV), and RPBE erred by 5%. Against nine measured enthalpies of reactions among main-group gases, the bare electronic energies were off by a mean 2% (0.16 eV) in r²SCAN+rVV10, 8% in RPBE, 5% in rev-vdW-DF2 and 2% in HSE06. Against four of tungsten's fluorides, which also lack spin–orbit coupling, r²SCAN+rVV10 overbound by a mean 7% (0.9 eV). Removal energies haven't been checked against measurements, and aren't etch rates. They can jump by several eV between coverages, with how well the hole heals. Of about 1,600 whose remaining atoms another calculation also reached, a fifth were over 10% lower with the rest in its lowest known form. RPBE's removal energies can be far below the others'. In one test each on Si, TiN and HfO₂, relaxing the slabs in RPBE at its own volume raised them by 1, 5 and 19% (up to 0.65 eV), which closed under a fifth of that difference. A second search, twice as hard and from another seed, ended over 0.05 eV a cell above or below the first in 3 of 78 plain overlayers, and in 33 of 76 rebuilt layers. Those 33 differed by a median 3% of the mean reaction energy (0.04 eV), and four by over 10%. On the same structures and one k-point, VASP differed from our DFT code by a mean 0.7% in both 173 reaction energies (0.01 eV) and 100 removal energies (0.03 eV). We relaxed four structures on this face again in r²SCAN+rVV10, on a slab with two more free layers. That lowered their mean reaction energies by 1 to 6% (0.06 to 0.30 eV), and moved their changes of the work function by at most 8%. The thicker slab needn't be converged either.", "doubts": ["Some of these results are doubtful; see the notes after them."], "lowest_structure_in_r²SCAN+rVV10": "The added atoms lie on the surface, and break none of its back bonds.", "reaction_energies_eV (negative is downhill)": [{"reaction": "1/2 H₂(g) → H(surface)", "mean_from_the_starting_surface": {"r²SCAN+rVV10": -0.41, "RPBE": -0.2, "rev-vdW-DF2": -0.28}, "methods_on_its_sign": "they agree", "mean_from_2_to_4_in_the_cell": {"r²SCAN+rVV10": -0.36, "RPBE": -0.16, "rev-vdW-DF2": -0.25}}, {"reaction": "H(g) → H(surface)", "mean_from_the_starting_surface": {"r²SCAN+rVV10": -2.74, "RPBE": -2.48, "rev-vdW-DF2": -2.71}, "methods_on_its_sign": "they agree"}], "taking_off_an_atom": {"about": "The energy to take one atom of the surface into the gas, alone or with ligands from within 5 Å. PET-MAD-S ranked up to 12 unlike atoms that have enough within that reach, mostly with only their own and the nearest others, and DFT relaxed what the easiest of those left behind. That had no further search, so each value is an upper bound on its reaction's energy in this cell. A lone atom was taken from a modified site. Bonds and moves are net changes, since a like atom can drop into the hole. Only these products were tried.", "from_this_surface": [{"leaves_as": "TaH(g)", "its_unpaired_electrons_in_r²SCAN+rVV10": 4, "energy_eV": {"r²SCAN+rVV10": 8.79, "RPBE": 7.71, "rev-vdW-DF2": 9.12}, "methods_on_the_sign": "they agree", "bonds_cut": {"Ta–N": 5}, "its_ligands": "It had 1 of its 1 ligand already.", "atoms_tried": 2, "largest_move_of_the_rest_Å": 0.19, "doubts": ["Some of these results are doubtful; see the notes after them."], "notes_on_the_results": {"doubts": ["It's magnetic in r²SCAN+rVV10 (1.3 μB over all atoms) but hardly or not at all in RPBE, so that may be r²SCAN's known excess of magnetism."]}}], "from_the_starting_surface": [{"leaves_as": "Ta(g)", "its_unpaired_electrons_in_r²SCAN+rVV10": 3, "energy_eV": {"r²SCAN+rVV10": 9.05, "RPBE": 7.91, "rev-vdW-DF2": 9.18}, "methods_on_the_sign": "they agree", "bonds_cut": {"Ta–N": 5}, "atoms_tried": 1, "largest_move_of_the_rest_Å": 0.29}]}, "the_modified_layer": {"about": "All in r²SCAN+rVV10, as means over each group. For the surface's own atoms, two numbers are the values before and after the modification. Bonds are judged by distance. A back bond joins two of the starting surface's atoms, other than H and terminal groups, and counts as broken once it's 25% longer or another atom has gone into it. ICOHP (more negative for a stronger covalent bond, and not a bond energy) and the bond order ICOBI come from our DFT code's own, still provisional projection, and compare only between bonds of the same elements. Bader's charges are left out where their basins are in doubt. Löwdin's depend on the projection, and show only trends.", "added_atoms": [{"atoms": "4 H, bonded to 1 Ta", "height_over_those_Å": 1.78, "Bader_charge_e": -0.46, "Löwdin_charge_e": -0.24, "H–Ta": {"length_Å": 1.783, "ICOHP_eV": -4.06, "ICOBI": 0.74}}], "lowest_and_highest_added_atom_over_the_starting_top_Å": [1.63, 1.63], "mean_distance_to_the_nearest_like_added_atom_Å": {"H": 4.38}, "the_surface's_atoms": [{"atoms": "4 Ta, bonded to 1 H of the added atoms", "rise_Å": 0.19, "Bader_charge_e": [1.9, 2.1], "change_of_Löwdin_charge_e": 0.0, "back_bonds_an_atom": {"before": 5.0, "kept": 5.0}, "kept_back_bonds": {"to": "N", "length_Å": [2.189, 2.214], "ICOHP_eV": [-4.08, -3.73], "ICOBI": [0.569, 0.499]}}], "broken_back_bonds_in_the_cell": 0, "the_cell's_net_and_summed_absolute_moments_μB": {"after": [1.2, 1.2], "note": "1.2 of that last sum lies on the held atoms at the slab's back, and not in the modified layer."}}, "levels_eV": {"work_function_before_and_after": {"r²SCAN+rVV10": [3.12, 5.11], "RPBE": [2.94, 4.93], "rev-vdW-DF2": [3.52, 5.31]}, "its_change": {"r²SCAN+rVV10": 1.99, "RPBE": 1.99, "rev-vdW-DF2": 1.8}}, "other_structures": {"others_that_r²SCAN+rVV10_relaxed_to_within_0.01_to_0.2_eV_a_cell": 1, "some_with_other_sites_or_bonds (which needn't be the next lowest)": [{"r²SCAN+rVV10_energy_above_this_one_eV_a_cell": 0.38, "added_atoms": "3 H bonded to 1 Ta; 1 H bonded to 1 N. Broken bonds of the surface's own: 1."}]}, "structure": {"about": "Relaxed in r²SCAN+rVV10, in Cartesian Å, and without its 32 deepest atoms.", "cell": [[8.774, 0.0, 0.0], [0.0, 8.774, 0.0], [0.0, 0.0, 26.0]], "added": ["H 2.24 6.63 10.41", "H 2.24 2.25 10.41", "H 6.63 6.63 10.41", "H 6.63 2.24 10.41"], "others": ["N 6.57 4.41 8.71", "N 0.03 6.56 8.71", "N 4.41 2.18 8.71", "N 2.18 0.03 8.71", "N 2.18 4.41 8.70", "N 0.02 2.18 8.70", "N 4.41 6.57 8.70", "N 6.57 0.02 8.69", "Ta 2.21 6.61 8.63", "Ta 6.62 6.60 8.63", "Ta 2.23 2.22 8.63", "Ta 6.60 2.23 8.63", "Ta 8.75 4.36 8.45", "Ta 4.36 4.36 8.45", "Ta 8.75 8.75 8.45", "Ta 4.36 8.75 8.45", "Ta 6.74 4.31 6.49", "Ta 8.70 6.74 6.49", "Ta 2.35 8.70 6.49", "Ta 4.31 2.35 6.49", "Ta 2.35 4.31 6.49", "Ta 8.70 2.35 6.48", "Ta 4.31 6.74 6.48", "Ta 6.74 8.70 6.48", "N 0.17 4.56 6.38", "N 4.56 4.56 6.38", "N 0.17 0.17 6.38", "N 4.56 0.17 6.38", "N 6.50 2.11 6.35", "N 2.11 6.50 6.35", "N 6.50 6.50 6.35", "N 2.11 2.11 6.35"]}, "notes_on_the_results": {"doubts": ["It's magnetic in r²SCAN+rVV10 (1.2 μB over all atoms) but hardly or not at all in RPBE, so that may be r²SCAN's known excess of magnetism.", "In r²SCAN+rVV10 the work function of the slab's held back has moved by -0.25 eV (6%), so the slab is thin for this layer."]}, "run_times": ["r²SCAN+rVV10 relaxation of the starting surface in our DFT code, with other functionals' single points (64 atoms): 1,971 s on 16 vCPUs (AMD EPYC).", "r²SCAN+rVV10 relaxations of a gas in our DFT code, with other functionals' single points, 4 runs (1 to 2 atoms): 29 to 2,436 s each on 8 vCPUs (AMD EPYC).", "relaxations with the treatment undone, on the learned potential PET-MAD-S (1.6): 17 s on 32 vCPUs (Intel Xeon 6975P-C).", "r²SCAN+rVV10 relaxations of the surfaces that products leave behind, in our DFT code, with other functionals' single points, 2 runs (63 to 66 atoms): 1,240 to 3,348 s each on 32 vCPUs (AMD EPYC).", "basin hopping on the learned potentials PET-MAD-XS and PET-MAD-S (1.6), 3 runs (68 atoms): 732 to 1,019 s each on 16 vCPUs (AMD EPYC).", "r²SCAN+rVV10 relaxations of a coverage's candidates in our DFT code, with other functionals' single points (68 atoms): 6,747 s on 32 vCPUs (Intel Xeon).", "relaxations with a learned potential, and not DFT (68 atoms): 5 s on one shared H100.", "a look for atoms to remove, on the learned potential PET-MAD-S (1.6): 33 s on 32 vCPUs (AMD EPYC 9755)."]}